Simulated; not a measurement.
{"formula": "La2Ni3Al9", "space_group": "C2/c", "property": "electric field gradients and quadrupole couplings", "method": {"name": "r²SCAN", "program": "our DFT code", "known_error": "In our tests on 74 crystals, 83 quadrupole couplings of various elements lay typically 10% from the measured ones, and within 25% four times in five, though small ones can be far off."}, "notes": ["The gradients are for atoms at rest. Vzz is the tensor's principal value of largest size. A coupling is the size of eQVzz/h, for the isotope's tabulated quadrupole moment Q (Stone, IAEA, INDC(NDS)-0833, 2021). A site's number counts its element's sites in the structure's order."], "caution": "Some of these results are doubtful; see the notes after them.", "structure": {"cell": {"a": 13.131, "b": 7.52, "c": 10.475, "beta": 114.64}, "sites": [["La", "8f", 0.1694, 0.0846, 0.2505], ["Ni", "4c", 0.25, 0.25, 0], ["Ni", "8f", 0.0844, 0.2458, 0.5008], ["Al", "4e", 0, 0.3736, 0.25], ["Al", "8f", 0.061, 0.0861, 0.9322], ["Al", "8f", 0.096, 0.4157, 0.04], ["Al", "8f", 0.1021, 0.317, 0.7467], ["Al", "8f", 0.2247, 0.4198, 0.4334]], "relaxed_in": "r²SCAN", "starting_structure": "a calculated one from the Alexandria database"}, "values": {"sites": {"La": {"Vzz_1e21_V_per_m2": 1.58, "asymmetry": 0.65, "isotope": "139La", "quadrupole_coupling_size_MHz": 7.88, "highest_NQR_line_MHz": 1.61}, "Ni1": {"Vzz_1e21_V_per_m2": -1.62, "asymmetry": 0.54, "isotope": "61Ni", "quadrupole_coupling_size_MHz": 6.34, "highest_NQR_line_MHz": 3.32}, "Ni2": {"Vzz_1e21_V_per_m2": -1.67, "asymmetry": 0.68, "isotope": "61Ni", "quadrupole_coupling_size_MHz": 6.55, "highest_NQR_line_MHz": 3.52}, "Al1": {"Vzz_1e21_V_per_m2": 1.41, "asymmetry": 0.09, "Vzz_axis": "at 78° to its shortest bond (to Ni)", "isotope": "27Al", "quadrupole_coupling_size_MHz": 5.0, "highest_NQR_line_MHz": 1.5}, "Al2": {"Vzz_1e21_V_per_m2": 1.51, "asymmetry": 0.08, "Vzz_axis": "at 68° to its shortest bond (to Ni)", "isotope": "27Al", "quadrupole_coupling_size_MHz": 5.34, "highest_NQR_line_MHz": 1.6}, "Al3": {"Vzz_1e21_V_per_m2": 3.69, "asymmetry": 0.06, "Vzz_axis": "at 76° to its shortest bond (to Ni)", "isotope": "27Al", "quadrupole_coupling_size_MHz": 13.1, "highest_NQR_line_MHz": 3.92}, "Al4": {"Vzz_1e21_V_per_m2": 1.39, "asymmetry": 0.17, "Vzz_axis": "at 84° to its shortest bond (to Ni)", "isotope": "27Al", "quadrupole_coupling_size_MHz": 4.92, "highest_NQR_line_MHz": 1.47}, "Al5": {"Vzz_1e21_V_per_m2": 1.23, "asymmetry": 0.29, "Vzz_axis": "at 83° to its shortest bond (to Ni)", "isotope": "27Al", "quadrupole_coupling_size_MHz": 4.34, "highest_NQR_line_MHz": 1.28}}}, "ground_state": {"method": "r²SCAN", "program": "our DFT code", "energy_above_hull_meV_per_atom": 90, "magnetic_order": "none"}, "notes_on_the_results": {"notes": ["By Löwdin's projections, Al1's p orbital along the axis of Vzz holds 0.65 electrons, and the two across it 0.75 each on average; Al2's p orbital along the axis of Vzz holds 0.67 electrons, and the two across it 0.78 each on average; Al3's p orbital along the axis of Vzz holds 0.59 electrons, and the two across it 0.81 each on average. These counts move charge from anions to cations, so they compare only between sites with like neighbours, and to about 0.03 electron. In our tests such counts followed large changes of a gradient, but not always those of about 10%.", "The gradient at Ni1 and Ni2 is less sure than the known error says. In our repeats of gradients over 0.3 × 10²¹ V/m² that passed our other checks, our DFT code's and VASP's sizes differed by over a quarter at 17 of 48 sites of Ni and 12 of 44 of Ir, against 4% of all others.", "At La, Ni1 and Ni2, a coarser mesh of k-points may change the gradient by up to a quarter, or by 0.04 × 10²¹ V/m² where it is small."]}, "run_times": {"this_property": ["Our DFT code, r²SCAN single point with electric field gradients, 2 runs (28 atoms): 19 s (144 k-points) and 23 s (240 k-points) on 16 vCPUs (AMD EPYC).", "Our DFT code, r²SCAN single point (28 atoms, 192 k-points): 34 s on 16 vCPUs (AMD EPYC).", "Together these used 20 vCPU-minutes."]}}